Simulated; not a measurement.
{"formula": "Cu3MnO6", "space_group": "P2_1/c", "property": "a calculation that gave no result", "of": {"calculation": "magnetocrystalline anisotropy", "settings": {"functional": "r2SCAN", "self-consistent": false}}, "method": {"name": "magnetocrystalline anisotropy, for the crystal as relaxed in r²SCAN+U (U = 3 eV on Cu and 1.7 eV on Mn)", "program": "dft"}, "notes": ["The remaining notes are on the crystal's structure and ground state.", "In our tests on ten oxides and oxychlorides of divalent Cu, the gap in r²SCAN with a U missed measured ones by 0.4 eV on average, and was from 1.0 too narrow to 0.4 too wide.", "r²SCAN+U can choose the wrong magnetic order, or give one to a crystal that really has none.", "Where Cu is beyond divalent, the gap and the moments can be false: r²SCAN with a U gave both to LaCuO₃, whose films are paramagnetic metals (Wang et al., arXiv:2504.07369, 2025)."], "caution": "The crystal's structure or ground state is in some doubt; see the notes after the results.", "structure": {"cell": {"a": 4.928, "b": 5, "c": 9.137, "beta": 120.99}, "sites": [["Cu", "2a", 0, 0, 0], ["Cu", "4e", 0.1983, 0.031, 0.7011], ["Mn", "2d", 0.5, 0, 0.5], ["O", "4e", 0.1514, 0.1782, 0.4765], ["O", "4e", 0.1958, 0.7112, 0.3782], ["O", "4e", 0.4377, 0.1376, 0.296]], "relaxed_in": "r²SCAN+U (U = 3 eV on Cu and 1.7 eV on Mn)", "starting_structure": "a calculated one from the Open Quantum Materials Database"}, "ground_state": {"method": "r²SCAN+U", "program": "dft", "energy_above_hull_meV_per_atom": 152, "magnetic_order": "ferrimagnetic", "kind_of_order_is_decided_in_this_method": false}, "notes_on_the_results": {"notes": ["The anisotropy is not settled, since the spins' response to spin–orbit coupling comes out unstable. An unstable response may be the method's fault, or the calculated collinear order may be no minimum.", "The remaining notes are on the crystal's structure and ground state.", "The magnetic order is undecided, since the lowest states are too close to rank with confidence.", "The gap depends on the order: in r²SCAN+U and on the same k-points, another state, with opposed spins and no net moment, has a gap that is 0.35 eV wider."]}, "run_times": {"this_calculation": ["r²SCAN single point with force-theorem magnetic anisotropy, stopped by an error, 3 runs (20 atoms, 90 k-points, spin-polarised): 57 s to 1.8 min each on 16 vCPUs, summing to 3.7 min."]}}